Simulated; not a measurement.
{"formula": "Cu4Te2SeS", "space_group": "I-42m", "property": "relaxed structure and formation energy", "method": {"name": "r²SCAN", "program": "dft", "known_error": "On compounds other than oxides and halides in our tests, it missed measured formation enthalpies by 0.06 eV per atom and volumes by 1.6% on average. Its competing phases and elements may have used any of our builds. Put on one zero, their energies agreed within 0.13 meV per atom in nine of ten, but about one magnetic run in fifty ended in another state."}, "notes": ["A learned potential took the relaxation's first steps, and DFT finished it. No distortion of lower symmetry was looked for, except any that an order of spins or orbitals brings, so the crystal may be unstable against one.", "The values with spin–orbit coupling rest on a further run, with no atom moved. All the others leave it out.", "The hull is built from a list of measured and predicted phases of these elements, in the same method. Most of those were relaxed by a learned potential and then loosely by DFT, which in a few left the potential's cell as it was.", "In our tests the cohesive energies of 22 transition metals missed by 0.4 eV per atom on average, and a compound carries its elements' errors in proportion.", "The states at the Fermi level are averaged over about 0.1 eV.", "Our list of phases has no other structure of this formula, so none was compared."], "structure": {"cell": {"a": 5.49, "c": 11.411}, "sites": [["Cu", "8i", 0.24, 0.24, 0.3933], ["Te", "4d", 0, 0.5, 0.25], ["Se", "2a", 0, 0, 0], ["S", "2b", 0, 0, 0.5]], "relaxed_in": "r²SCAN", "before_relaxation": {"source": "a calculated one from the Alexandria database", "space_group": "I-42m", "cell": {"a": 5.528, "c": 11.547}, "sites": [["Cu", "8i", 0.2396, 0.2396, 0.3935], ["Te", "4d", 0, 0.5, 0.25], ["Se", "2a", 0, 0, 0], ["S", "2b", 0, 0, 0.5]]}}, "values": {"formation_energy_eV_per_atom": -0.162, "energy_above_hull_meV_per_atom": 9, "cohesive_energy_eV_per_atom": 3.36, "band_gap_eV": 0.0, "states_at_fermi_level_per_eV_per_atom": 0.62, "unenhanced_sommerfeld_coefficient_mJ_per_K2_per_mol_of_atoms": 1.45, "density_g_per_cm3": 5.99, "volume_Å3_per_atom": 21.49, "magnetic_order": "none", "formation_energy_with_spin_orbit_eV_per_atom": -0.163, "band_gap_with_spin_orbit_eV": 0.0, "states_at_fermi_level_with_spin_orbit_per_eV_per_atom": 0.63, "dimensions_of_bonding": 3, "is_polar": false, "nearest_neighbours_Å": {"Cu–S": 2.23, "Cu–Se": 2.36, "Cu–Te": 2.54}, "neighbours": {"Cu": "1 S at 2.23 Å, 1 Se at 2.36 Å and 2 Te at 2.54 Å [CuSSeTe₂ tetrahedron, angles 100 to 116°]", "Te": "4 Cu at 2.54 Å", "Se": "4 Cu at 2.36 Å", "S": "4 Cu at 2.23 Å"}, "shortest_distances_of_other_pairs_Å": {"Cu–Cu": 3.59}, "lowest_mixture_of_other_formulas": [{"formula": "CuTe", "space_group": "C2/m", "share_of_atoms": 0.375, "formation_energy_eV_per_atom": -0.091, "structure_is_from": "our own calculations"}, {"formula": "Cu3Se2S", "space_group": "Cmcm", "share_of_atoms": 0.375, "formation_energy_eV_per_atom": -0.239, "structure_is_from": "OQMD"}, {"formula": "Cu2TeS", "space_group": "P-4m2", "share_of_atoms": 0.25, "formation_energy_eV_per_atom": -0.191, "structure_is_from": "Alexandria"}], "energy_above_that_mixture_meV_per_atom": 9}, "notes_on_the_results": {"notes": ["Through its 2 Te, 1 Se and 1 S, Cu shares corners with 12 Cu (Cu–S/Se/Te–Cu 100 to 118°).", "The formation energy is relative to fcc Cu, trigonal Te, trigonal Se and orthorhombic S₈.", "The CuTe in the mixture lies 12 meV per atom below a measured form, which is in space group Pmmn (COD 1526237).", "No lower state came from starting with parallel spins."]}, "run_times": {"relaxation_and_ground_state": ["The learned potential PET-MAD, first guess at the structure, which DFT may not use (8 atoms): 14 s on 4 vCPUs (AMD EPYC).", "r²SCAN single point, 5 runs (8 atoms): from 12 s (200 k-points, light settings) to 24 s (600 k-points) on 4 vCPUs (AMD EPYC), summing to 86 s.", "r²SCAN relaxation (8 atoms, 245 k-points, 4 steps): 22 s on 4 vCPUs (AMD EPYC).", "r²SCAN single point with band energies (8 atoms, 245 k-points, bands at 114 k-points): 32 s on 4 vCPUs (AMD EPYC).", "r²SCAN single point with density of states (8 atoms, 147 k-points, 1,176-point k-mesh for the density of states): 24 s on 4 vCPUs (AMD EPYC).", "r²SCAN+SOC single point with density of states (8 atoms, 147 k-points, 1,176-point k-mesh for the density of states): 36 s on 16 vCPUs (AMD EPYC).", "Together these used 21 vCPU-minutes."]}}